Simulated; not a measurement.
{"formula": "Y4Ni3Ir", "space_group": "Pmm2", "property": "orbital make-up of the electronic states", "method": {"name": "r²SCAN, with Löwdin's projections of the states", "program": "our DFT code", "known_error": "In our tests on 61 crystals, our DFT code and VASP agreed within 0.05 eV on a centre and 1 point on a share nine times in ten, but another choice of orbitals often changes a share by 10 to 60% of itself, and typically moves a centre by 0.1 eV, or by 0.3 for an early metal's d and 0.7 for a metal's p."}, "notes": ["Our DFT code projects the states on free atoms' orbitals, made orthogonal by Löwdin's method, and our own script averages over energy, so counts and shares are approximate.", "A shell's centre is the mean energy of the middle 80% of its filled states, over all its element's atoms, and its marks are the means around their 10% and 90% points. Its count includes its share of the bonds, so a formally empty shell has one too.", "Energies are from the Fermi level, and states are counted down to −12 eV, or −17 for Y 4d. A shell may have gaps between its marks, so its centre is a mean and needn't be a level. Weight in a distant band can pull a mark far out, and the centre too.", "Densities of states are of both spins, and are converged to about 5%, except beside narrow peaks and in dips. Those at the Fermi level are averaged over about 0.1 eV, so beside a steep edge they take in its tail.", "The rest of the states lies in shells that aren't named, such as most elements' outer s, or in no orbital, as between the atoms. Most metals' empty p shells aren't projected on, so their neighbours' counts and shares take in part of that weight.", "The d shell of Y is wide enough to take in part of the neighbours' states, so its weight in the filled states and at the Fermi level can be too high.", "These states are calculated without spin–orbit coupling, which would split Ir 5d."], "values": {"filled_shells": {"Y 4d": {"electrons_per_atom": 2.1, "centre_eV": -2.17, "lower_mark_eV": -3.9, "upper_mark_eV": -0.4}, "Ni 3d": {"electrons_per_atom": 8.9, "centre_eV": -1.8, "lower_mark_eV": -2.8, "upper_mark_eV": -1.0}, "Ir 5d": {"electrons_per_atom": 8.2, "centre_eV": -2.64, "lower_mark_eV": -3.7, "upper_mark_eV": -1.1}}, "states_at_the_fermi_level_per_eV_per_atom": 0.7, "mean_states_per_eV_per_atom_in_ranges_from_the_fermi_level": {"−1.5 to 0 eV": 1.4, "−0.3 to 0 eV": 0.69, "0 to 0.3 eV": 0.72, "0 to 1.5 eV": 0.92}, "shares_at_the_fermi_level_percent": {"Y 4d": 49, "Ni 3d": 22, "Ir 5d": 6, "the rest": 24}, "states_at_the_fermi_level_per_eV_per_atom_of_its_element": {"Y 4d": 0.68, "Ni 3d": 0.42, "Ir 5d": 0.33}}, "structure": {"cell": {"a": 3.882, "b": 4.064, "c": 10.399}, "sites": [["Y", "1a", 0, 0, 0], ["Y", "1b", 0, 0.5, 0.2845], ["Y", "1c", 0.5, 0, 0.503], ["Y", "1d", 0.5, 0.5, 0.7844], ["Ni", "1a", 0, 0, 0.7062], ["Ni", "1b", 0, 0.5, 0.5769], ["Ni", "1c", 0.5, 0, 0.2202], ["Ir", "1d", 0.5, 0.5, 0.0696]], "relaxed_in": "r²SCAN", "starting_structure": "a calculated one from the Alexandria database"}, "ground_state": {"method": "r²SCAN", "program": "our DFT code", "energy_above_hull_meV_per_atom": 17, "magnetic_order": "none"}, "notes_on_the_results": {"notes": ["Within 1.5 eV of the Fermi level the density of states, per eV and atom and averaged over about 0.1 eV, is highest (3.16) at −1.45 eV. It stays above half of that from −1.73 to −0.93 eV, which reaches beyond those 1.5 eV. Within 1.5 eV of the Fermi level it is lowest (0.31) at −0.60 eV."]}, "run_times": {"this_property": ["Our DFT code, r²SCAN single point with density of states (8 atoms, 324 k-points, 1,904-point k-mesh for the density of states): 48 s on 16 vCPUs (AMD EPYC)."]}}